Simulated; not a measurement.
{"formula": "LaSc3(BO3)4", "space_group": "R32", "property": "second-order optical susceptibility", "method": {"name": "r²SCAN perturbation theory to third order, for the electrons at low frequency with the ions held", "program": "The DFT code, with our own scripts for the figures over directions", "known_error": "In our tests on 17 crystals with gaps over 1.5 eV in r²SCAN, a main entry was typically 15% from the one measured with infrared light and at worst 3 times it, in NaNO₂, and small entries were far rougher."}, "notes": ["The response has local fields but no excitons, and keeps r²SCAN's own gap, which is about 4.9 eV on its k-mesh, though a mesh can miss the band edges.", "d is half of χ⁽²⁾, in Voigt's notation with x along a and z along c. Symmetry, and Kleinman's at low frequency, gives the entries that aren't listed, and all change sign in the inverted crystal.", "A powder's d is Kurtz and Perry's root mean square over orientations, which ignores phase matching. The largest d is a size, without its sign.", "Miller's ratio is the powder's d over the cube of the mean linear susceptibility.", "The remaining notes are on the crystal's structure and ground state.", "The gap in r²SCAN is typically 20 to 30% too narrow, by our tests."], "values": {"powder_d_pm_per_V": 1.61, "largest_d_with_pump_and_harmonic_polarised_alike_pm_per_V": 2.34, "light_polarised_for_that_d": "along a", "d_pm_per_V": {"d11": -2.34}, "refractive_indices_for_light_polarised": {"across c": 1.899, "along c": 1.812}, "miller_ratio_pm_per_V": 0.103}, "measured": ["Measured on LaSc3(BO3)4 (phase not stated): refractive index 1.8272 (single crystal, at 1000 nm, along y).", "Measured on LaSc3(BO3)4 (phase not stated): refractive index 1.828 (single crystal, at 1000 nm, along z).", "Measured on LaSc3(BO3)4 (phase not stated): refractive index 1.828 (single crystal, at 1000 nm, along x)."], "structure": {"cell": {"a": 9.836, "c": 7.971}, "sites": [["La", "3a", 0, 0, 0], ["Sc", "9d", 0.4513, 0, 0], ["B", "3b", 0, 0, 0.5], ["B", "9e", 0.5508, 0, 0.5], ["O", "9e", 0.1403, 0, 0.5], ["O", "9e", 0.4106, 0, 0.5], ["O", "18f", 0.0208, 0.8075, 0.1824]], "relaxed_in": "r²SCAN", "starting_structure": "a calculated one from the Materials Project"}, "ground_state": {"method": "r²SCAN", "program": "dft", "energy_above_hull_meV_per_atom": 0, "magnetic_order": "none"}, "run_times": {"this_property": ["r²SCAN DFPT Raman tensors and χ⁽²⁾ with their ground state (20 atoms, 3×3×3 k-mesh, further k-points of its own for the field's response): 44 s on 16 vCPUs (AMD EPYC)."]}}